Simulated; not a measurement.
{"formula": "PbTiO3", "space_group": "P4mm", "property": "the band gap as a Kohn–Sham gap plus an explicit derivative discontinuity", "method": {"name": "the GLLB-SC potential, starting from the crystal as relaxed in r²SCAN", "program": "GPAW 26.7.0", "run_in": "GLLB-SC", "in_general": "Kuisma and colleagues' potential (2010) models exact exchange, and jumps when an electron is added. It runs self-consistently on the ground state's structure, in any antiferromagnetic order, without spin–orbit coupling. Against measured gaps (Tran and Blaha's list, 2017), at measured cells, ours err by 0.35 eV without bias for 29 common s–p semiconductors. They average 0.8 eV too high for 19 wide-gap insulators, and 0.9 too low for four copper(I) compounds. GPAW gives the levels and the discontinuity, and our own scripts find the band edges. Any check in JDFTx uses pseudopotentials from an atomic solver of our own, since it can't read GPAW's files."}, "values": {"band_gap_in_GLLB-SC_in_eV": 3.27, "excess_of_the_least_direct_gap_over_the_band_gap_in_GLLB-SC_in_eV": 0.97}, "structure": {"cell": {"a": 3.842, "c": 4.486}, "sites": [["Pb", "1a", 0, 0, 0], ["Ti", "1b", 0.5, 0.5, 0.4515], ["O", "1b", 0.5, 0.5, 0.8397], ["O", "2c", 0.5, 0, 0.3486]], "relaxed_in": "r²SCAN", "starting_structure": "a measured one from the Crystallography Open Database"}, "notes_on_the_results": {"notes": ["Band gap in GLLB-SC, by GPAW, on the structure that r²SCAN gave: 3.27 eV, indirect, from X to Z. The least direct gap is 4.24 eV, at a point near k = (0.05, 0.05, 0.5). Here k is in the reciprocal axes of the conventional cell.", "The Kohn–Sham levels lie 2.64 eV apart, and the derivative discontinuity raises the empty ones by 0.63 eV.", "Band gap in r²SCAN itself, by our DFT code in the ground state: 2.15 eV, indirect, from X to Z."]}, "run_times": {"this_calculation": ["GPAW, GLLB-SC ground state and band-edge search (5 atoms, 150 k-points): 26 s on 16 vCPUs (Intel Xeon)."]}}